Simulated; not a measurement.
{"formula": "Ba4O3", "space_group": "P-43m", "property": "lattice thermal conductivity", "of": {"temperature_K": 300}, "method": {"name": "the phonons' Boltzmann equation with three-phonon, four-phonon and isotope scattering, and wave-like tunnelling between branches, on forces from r²SCAN+rVV10", "program": "The DFT code, phono3py 4.13 and FourPhonon 1.3, with our own scripts for the force constants", "known_error": "In our test of r²SCAN near 300 K on 44 crystals that are bonded in three dimensions, it lay typically 13% above single crystals' measured values and 50% above polycrystals', and one in ten was off by a factor of 2."}, "notes": ["The conductivity is a mean over directions, for the perfect lattice as it is at 0 K, whether or not that survives to this temperature.", "The force constants were fitted to the forces in 84 randomly displaced supercells, with Born charges found by perturbation theory with r²SCAN.", "The strongest bonds set the cubic forces' share, which says little of a loosely held atom.", "The carriers' medians are weighted by the heat that each mode carries, and that of the free path needn't be the product of the other two. These medians follow whichever modes still carry the heat, so more scattering can raise them.", "Branches are counted from the lowest at each wavevector.", "The phonons' mesh has 1,331 wavevectors, and a listed mode's share of the heat is that of all its equivalent wavevectors together. The modes nearest Γ also stand for the longer waves that the mesh misses, so their shares, and those of the lowest frequencies, depend on the mesh.", "Tunnelling between branches is in the conductivity, and is left out of the shares of the heat and of the medians.", "Wavevectors q are in the reciprocal axes of the conventional cell."], "caution": "Some of these results are doubtful; see the notes after them.", "values": {"conductivity_W_per_m_K": 6.1, "isotopically_pure_conductivity_W_per_m_K": 6.1, "conductivity_in_100_nm_grains_W_per_m_K": 3.9, "frequency_below_which_heat_is_carried_in_100_nm_grains_cm-1": {"50%": 48, "90%": 90}, "percent_of_heat_by_the_lowest_three_branches_in_100_nm_grains": 58, "lattice_thermal_diffusivity_mm2_per_s": 4.9, "isochoric_heat_capacity_MJ_per_m3_K": 1.24, "heat_carriers": {"median_free_path_nm": 44, "median_speed_km_per_s": 1.7, "median_lifetime_ps": 25, "percent_of_heat_capacity_that_carries_half_the_heat": 3.4}, "frequency_below_which_heat_is_carried_cm-1": {"50%": 39, "90%": 78}, "percent_of_heat_by_frequency_cm-1": {"0 to 20": 15, "20 to 30": 15, "30 to 40": 23, "40 to 50": 11, "50 to 60": 11, "60 to 70": 9, "70 to 80": 6, "80 to 90": 3, "90 to 100": 2, "over 100": 5}, "percent_of_heat_by_branch": {"1": 16, "2": 27, "3": 27, "4": 5, "5": 4, "6": 6, "7 to 21": 15}, "modes_that_carry_the_most_heat": [{"branch": 3, "at": "q = (1/11, 1/11, 0)", "equivalent_wavevectors": 12, "frequency_cm-1": 23, "speed_km_per_s": 3.1, "lifetime_ps": 100, "percent_of_heat": 4.6}, {"branch": 3, "at": "q = (2/11, 1/11, 0)", "equivalent_wavevectors": 24, "frequency_cm-1": 35, "speed_km_per_s": 2.9, "lifetime_ps": 53, "percent_of_heat": 3.2}, {"branch": 3, "at": "q = (1/11, 0, 0)", "equivalent_wavevectors": 6, "frequency_cm-1": 15, "speed_km_per_s": 3.0, "lifetime_ps": 130, "percent_of_heat": 3.1}, {"branch": 3, "at": "q = (1/11, 1/11, 1/11)", "equivalent_wavevectors": 8, "frequency_cm-1": 30, "speed_km_per_s": 3.2, "lifetime_ps": 90, "percent_of_heat": 2.6}, {"branch": 3, "at": "q = (2/11, 1/11, 1/11)", "equivalent_wavevectors": 24, "frequency_cm-1": 40, "speed_km_per_s": 2.9, "lifetime_ps": 42, "percent_of_heat": 2.5}, {"branch": 2, "at": "q = (1/11, 1/11, 0)", "equivalent_wavevectors": 12, "frequency_cm-1": 13, "speed_km_per_s": 1.8, "lifetime_ps": 140, "percent_of_heat": 2.0}, {"branch": 2, "at": "q = (2/11, 1/11, 0)", "equivalent_wavevectors": 24, "frequency_cm-1": 20, "speed_km_per_s": 1.8, "lifetime_ps": 84, "percent_of_heat": 1.9}, {"branch": 2, "at": "q = (3/11, 2/11, 1/11)", "equivalent_wavevectors": 48, "frequency_cm-1": 30, "speed_km_per_s": 1.9, "lifetime_ps": 38, "percent_of_heat": 1.9}], "heat_capacity_weighted_anharmonic_linewidth_percent_of_frequency": 1.8, "cubic_forces_at_classical_thermal_displacements_percent_of_harmonic": 25, "four_phonon_percent_of_heat_carrying_phonons_scattering": 7, "tunnelling_percent_of_conductivity": 2}, "structure": {"cell": {"a": 6.029}, "sites": [["Ba", "4e", 0.2673, 0.2673, 0.2673], ["O", "3c", 0, 0.5, 0.5]], "relaxed_in": "r²SCAN+rVV10", "starting_structure": "a calculated one from the Alexandria database"}, "ground_state": {"method": "r²SCAN+rVV10", "program": "dft", "energy_above_hull_meV_per_atom": 123, "magnetic_order": "none"}, "notes_on_the_results": {"notes": ["The conductivity would be 8% higher without four-phonon scattering, and 7% lower in the relaxation-time approximation.", "Our own correction for the longest sound waves, which phono3py's mesh samples poorly, gives 7% of the conductivity.", "The grains' walls are taken to scatter every phonon. The conductivity in grains includes 0.13 W/(m K) of tunnelling, which was calculated again with the walls' scattering added to the modes' widths.", "By the fitted force constants, the lowest optical mode at Γ is 75 cm⁻¹, with 96% of its kinetic energy on Ba; and the lowest mode of the waves that double the cell, at X, is 40 cm⁻¹, moving the atoms mostly across the wavevector, with 91% of its kinetic energy on Ba. Under 40 cm⁻¹ the fit can be off by tens of cm⁻¹, and can hide a weak instability. A mode can be low because its atoms are heavy, so these shares needn't show which atom is held most loosely.", "A separate calculation of its harmonic spectrum, by frozen waves, found no imaginary mode at its own wavevectors.", "The remaining notes are on the crystal's structure and ground state.", "Another structure of this formula, one from Alexandria in space group R-3m, lies 79 meV per atom below the crystal.", "In r²SCAN+rVV10, a gap as narrow as this crystal's is often half the real one, or less."]}, "run_times": {"this_property": ["Drawing of randomly displaced supercells: 1 s on 4 vCPUs (Intel Xeon).", "r²SCAN+rVV10 single point, 88 runs: from 7 s (28 atoms, 18 k-points) to 34 s (35 atoms, 48 k-points) on 16 vCPUs, summing to 21 min.", "r²SCAN DFPT permittivity and Born charges with their ground state (7 atoms, 256 k-points, 11×11×11 k-mesh for the density and further k-points of its own for the field's response): 38 s on 16 vCPUs (AMD EPYC).", "phono3py and FourPhonon, phonon Boltzmann transport with three-phonon scattering and randomly sampled four-phonon processes, after a fit of force constants to given forces (7 atoms, 1,331 three-phonon q-points): 66 s on 16 vCPUs (AMD EPYC).", "Together these used 6.0 vCPU-hours."]}}